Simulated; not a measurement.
{"material": "amorphous BGaO₃ on monolayer MoS₂", "family": "amorphous insulators on monolayer channels", "design": {"channel": "MoS2", "host": "Ga", "guest": "B", "share": 0.5, "nitrogen": 0}, "what": "one cell of amorphous BGaO₃", "formula": "Ga25B25O75", "method": "Quenched from the melt with the learned potential PET-MAD, which also gave the vibrations, and relaxed with its cell in r²SCAN (our DFT code). The gap with vibrations is from one snapshot, so its difference from the gap at rest is noisy. A gap is at Γ. It passes over one filled level for every 20 anions, and up to as many empty ones that are spread over fewer than ten atoms. The optical permittivity is from r²SCAN in VASP.", "check_against_measurements": {"summary": "This method failed its check, against 20 barriers for holes by photoemission on MoS₂ and WS₂ of one or more layers. A change of insulator was 1.31 eV off (root mean square), where 0.5 was allowed and predicting no change gives 1.28. The values were 1.0 eV off, and the worst, one each of TiO₂ and ZnO, 2.5 eV. Three changes of channel on silica were 0.95 eV off, against 0.57. Six conduction edges by internal photoemission were from 0.4 eV too low to 1.4 eV too high. These figures are from before hydrogen was tethered to the anions in the melt. The channel's gap, which the barrier for electrons subtracts, is unchecked, as are the density, the permittivity and the bonds.", "properties": {}}, "caveats": ["By our own rule, a cell is partly crystallised if its cations' strongest Bragg peak is over half a perfect crystal's. Glassy ones have 0.15 to 0.4 of it, and some lie between.", "The hybrid's gaps of these glasses can miss those of real films by about 2 eV either way. Silica's is 9.9 eV against a measured 8.9 (Afanas'ev and Stesmans, 2000)."], "quench_ps": 14.7, "partly_crystallised": false, "density_g_cm3": 3.237, "optical_permittivity_zz": 2.52, "gap_ev": {"r2scan": 3.697, "hse06": 4.877, "dielectric_dependent_pbe0": 7.134, "dielectric_dependent_pbe0_with_vibrations": 7.023}, "cations": {"B": {"anions_around": 3.08, "median_bond_angstrom": 1.369}, "Ga": {"anions_around": 4.32, "median_bond_angstrom": 1.874}}, "largest_force_left_ev_angstrom": 0.049, "structure_from_learned_potential": {"lattice_angstrom": [[11.816, 0.0, 0.0], [0.0, 11.816, 0.0], [0.0, 0.0, 11.816]], "sites_fractional": [["B", 0.0837, 0.8258, 0.2151], ["O", 0.2053, 0.9985, 0.7944], ["O", 0.8851, 0.4599, 0.3061], ["O", 0.6517, 0.9005, 0.339], ["Ga", 0.9441, 0.8389, 0.6966], ["B", 0.9533, 0.665, 0.1626], ["O", 0.1434, 0.2055, 0.9637], ["Ga", 0.7697, 0.2556, 0.9808], ["Ga", 0.453, 0.3795, 0.7517], ["Ga", 0.2976, 0.552, 0.2721], ["Ga", 0.2421, 0.1913, 0.0761], ["O", 0.8127, 0.0257, 0.2218], ["O", 0.2234, 0.2912, 0.2031], ["O", 0.758, 0.532, 0.7862], ["O", 0.7033, 0.2103, 0.4936], ["B", 0.2692, 0.4857, 0.6907], ["Ga", 0.7469, 0.9744, 0.0765], ["O", 0.796, 0.3682, 0.0869], ["B", 0.1339, 0.4996, 0.4483], ["Ga", 0.7192, 0.0392, 0.3532], ["O", 0.3712, 0.9451, 0.2425], ["Ga", 0.6748, 0.7528, 0.2847], ["O", 0.5927, 0.0164, 0.0997], ["O", 0.8202, 0.5552, 0.5625], ["O", 0.4555, 0.6453, 0.086], ["O", 0.5911, 0.437, 0.7925], ["O", 0.5934, 0.5185, 0.0093], ["Ga", 0.9388, 0.0512, 0.9216], ["O", 0.7714, 0.329, 0.8459], ["O", 0.1791, 0.5525, 0.6821], ["Ga", 0.6811, 0.6099, 0.5137], ["O", 0.9783, 0.6918, 0.6418], ["O", 0.7785, 0.7298, 0.9572], ["Ga", 0.8749, 0.282, 0.7323], ["O", 0.8092, 0.9265, 0.935], ["O", 0.5956, 0.6524, 0.6541], ["O", 0.2389, 0.5276, 0.4111], ["O", 0.354, 0.1156, 0.7224], ["O", 0.4125, 0.7394, 0.6155], ["B", 0.0659, 0.2643, 0.9031], ["Ga", 0.1353, 0.6957, 0.6609], ["O", 0.773, 0.6708, 0.3841], ["O", 0.49, 0.3017, 0.6166], ["Ga", 0.1725, 0.0831, 0.4696], ["B", 0.0154, 0.4494, 0.8172], ["B", 0.33, 0.7824, 0.5409], ["Ga", 0.5142, 0.1382, 0.0305], ["B", 0.5146, 0.7025, 0.58], ["B", 0.9391, 0.0121, 0.5067], ["Ga", 0.6334, 0.3999, 0.0866], ["O", 0.4376, 0.2364, 0.3703], ["O", 0.0207, 0.0778, 0.4629], ["O", 0.8161, 0.1142, 0.0068], ["O", 0.8364, 0.2071, 0.2879], ["O", 0.9431, 0.9175, 0.5649], ["O", 0.0475, 0.3819, 0.2178], ["B", 0.2034, 0.3353, 0.5504], ["O", 0.213, 0.4878, 0.1627], ["O", 0.1733, 0.7724, 0.2602], ["B", 0.1613, 0.392, 0.1914], ["B", 0.2821, 0.0273, 0.2392], ["O", 0.0, 0.9796, 0.794], ["O", 0.9707, 0.2059, 0.859], ["O", 0.4062, 0.2684, 0.8452], ["O", 0.9657, 0.4063, 0.7161], ["B", 0.4858, 0.6842, 0.1944], ["B", 0.4026, 0.1564, 0.8299], ["O", 0.2449, 0.0525, 0.1344], ["B", 0.4962, 0.1393, 0.3947], ["B", 0.2613, 0.0393, 0.7028], ["O", 0.6169, 0.4645, 0.4658], ["O", 0.7347, 0.3667, 0.6633], ["O", 0.0766, 0.3781, 0.8866], ["O", 0.2403, 0.2263, 0.5197], ["Ga", 0.5312, 0.9465, 0.2348], ["O", 0.3829, 0.6796, 0.2674], ["Ga", 0.8953, 0.5796, 0.4285], ["O", 0.4427, 0.0813, 0.9048], ["B", 0.9835, 0.4745, 0.2409], ["B", 0.0301, 0.0132, 0.1429], ["O", 0.6419, 0.3762, 0.2431], ["Ga", 0.381, 0.2965, 0.2424], ["Ga", 0.5595, 0.4842, 0.3228], ["O", 0.1035, 0.8228, 0.7582], ["O", 0.4789, 0.092, 0.4971], ["B", 0.7904, 0.7325, 0.0715], ["O", 0.9894, 0.1183, 0.184], ["B", 0.7106, 0.4159, 0.7718], ["B", 0.5264, 0.6138, 0.002], ["O", 0.2363, 0.0184, 0.5949], ["B", 0.7914, 0.1537, 0.5408], ["O", 0.5722, 0.0955, 0.3152], ["B", 0.1081, 0.9346, 0.7859], ["O", 0.4186, 0.4446, 0.2693], ["O", 0.556, 0.6972, 0.4722], ["O", 0.4011, 0.2198, 0.1062], ["O", 0.3655, 0.8433, 0.4505], ["Ga", 0.8947, 0.5716, 0.7087], ["O", 0.2454, 0.07, 0.3378], ["O", 0.8548, 0.1668, 0.6341], ["Ga", 0.6142, 0.5993, 0.8], ["O", 0.0693, 0.9405, 0.2244], ["O", 0.9922, 0.5578, 0.8361], ["O", 0.9963, 0.7708, 0.1594], ["O", 0.1203, 0.3904, 0.4943], ["Ga", 0.3112, 0.8125, 0.3142], ["O", 0.5844, 0.6172, 0.2487], ["O", 0.0451, 0.5714, 0.4371], ["O", 0.7496, 0.8173, 0.1394], ["B", 0.8847, 0.1213, 0.2276], ["O", 0.6146, 0.2574, 0.0183], ["O", 0.5362, 0.7947, 0.1997], ["B", 0.8024, 0.8198, 0.8875], ["O", 0.014, 0.5787, 0.2075], ["O", 0.8209, 0.0552, 0.4762], ["O", 0.5356, 0.6739, 0.904], ["O", 0.3675, 0.5053, 0.7454], ["Ga", 0.6318, 0.3342, 0.5547], ["O", 0.8193, 0.7992, 0.7765], ["Ga", 0.7979, 0.3459, 0.2426], ["Ga", 0.388, 0.1886, 0.5749], ["O", 0.0237, 0.9872, 0.0332], ["O", 0.8465, 0.6438, 0.1228], ["O", 0.2632, 0.3759, 0.6403], ["O", 0.219, 0.7643, 0.5563]]}, "structure_after_r2scan": {"lattice_angstrom": [[11.545, 0.018, -0.227], [0.018, 12.055, 0.267], [-0.227, 0.267, 11.855]], "sites_fractional": [["B", 0.0796, 0.8201, 0.22], ["O", 0.2131, 0.9901, 0.7963], ["O", 0.8866, 0.4575, 0.3089], ["O", 0.6554, 0.8966, 0.3387], ["Ga", 0.9407, 0.8393, 0.7033], ["B", 0.9452, 0.667, 0.1652], ["O", 0.1513, 0.1894, 0.9567], ["Ga", 0.7732, 0.2561, 0.9871], ["Ga", 0.4506, 0.3767, 0.7474], ["Ga", 0.2959, 0.5543, 0.2636], ["Ga", 0.2409, 0.1914, 0.0809], ["O", 0.8166, 0.0259, 0.2281], ["O", 0.223, 0.2979, 0.1942], ["O", 0.7608, 0.5272, 0.7853], ["O", 0.7036, 0.2238, 0.4886], ["B", 0.2638, 0.4849, 0.6821], ["Ga", 0.7505, 0.9798, 0.0799], ["O", 0.8011, 0.3663, 0.09], ["B", 0.1392, 0.5068, 0.4428], ["Ga", 0.7204, 0.0331, 0.3537], ["O", 0.3668, 0.9446, 0.2434], ["Ga", 0.6772, 0.7553, 0.2816], ["O", 0.595, 0.0214, 0.1071], ["O", 0.8242, 0.5467, 0.5601], ["O", 0.4589, 0.657, 0.0753], ["O", 0.5906, 0.4333, 0.7965], ["O", 0.5923, 0.5221, 0.0104], ["Ga", 0.9403, 0.047, 0.9238], ["O", 0.7766, 0.3272, 0.8496], ["O", 0.1726, 0.5526, 0.6668], ["Ga", 0.6817, 0.6075, 0.5096], ["O", 0.969, 0.6955, 0.6503], ["O", 0.7666, 0.7436, 0.9563], ["Ga", 0.8721, 0.2795, 0.7324], ["O", 0.806, 0.9357, 0.936], ["O", 0.5988, 0.6429, 0.6484], ["O", 0.245, 0.5351, 0.4052], ["O", 0.3566, 0.1166, 0.7269], ["O", 0.4122, 0.7314, 0.612], ["B", 0.0693, 0.2518, 0.9001], ["Ga", 0.1315, 0.6973, 0.6607], ["O", 0.7759, 0.6701, 0.3825], ["O", 0.4885, 0.303, 0.6158], ["Ga", 0.1733, 0.0855, 0.4717], ["B", 0.0199, 0.4388, 0.8184], ["B", 0.3262, 0.7796, 0.5381], ["Ga", 0.5152, 0.1436, 0.0368], ["B", 0.5149, 0.6976, 0.5744], ["B", 0.9364, 0.0165, 0.5126], ["Ga", 0.637, 0.4008, 0.0839], ["O", 0.4452, 0.2394, 0.3708], ["O", 0.0179, 0.0808, 0.4658], ["O", 0.8193, 0.1157, 0.011], ["O", 0.8447, 0.2031, 0.2885], ["O", 0.9417, 0.9221, 0.5718], ["O", 0.042, 0.3854, 0.21], ["B", 0.2028, 0.3364, 0.5441], ["O", 0.2072, 0.4926, 0.1556], ["O", 0.1724, 0.7608, 0.2575], ["B", 0.1573, 0.3963, 0.1828], ["B", 0.2785, 0.0276, 0.2496], ["O", 0.0042, 0.9716, 0.8047], ["O", 0.972, 0.1972, 0.8541], ["O", 0.4053, 0.2674, 0.8441], ["O", 0.9673, 0.401, 0.717], ["B", 0.4872, 0.6889, 0.1858], ["B", 0.4012, 0.1575, 0.8342], ["O", 0.228, 0.0583, 0.1487], ["B", 0.4994, 0.1399, 0.3995], ["B", 0.267, 0.0362, 0.7066], ["O", 0.6155, 0.4684, 0.4605], ["O", 0.7314, 0.3662, 0.667], ["O", 0.0797, 0.3645, 0.8909], ["O", 0.2393, 0.2288, 0.5195], ["Ga", 0.5287, 0.9462, 0.236], ["O", 0.3835, 0.6789, 0.2551], ["Ga", 0.8969, 0.5742, 0.4269], ["O", 0.4395, 0.0844, 0.9157], ["B", 0.9802, 0.4757, 0.2384], ["B", 0.0366, 0.0107, 0.1525], ["O", 0.6455, 0.3784, 0.2416], ["Ga", 0.3848, 0.3006, 0.2407], ["Ga", 0.5643, 0.487, 0.3128], ["O", 0.106, 0.8203, 0.7591], ["O", 0.4827, 0.0946, 0.504], ["B", 0.7822, 0.7409, 0.0703], ["O", 0.9982, 0.1134, 0.1918], ["B", 0.7114, 0.4132, 0.7745], ["B", 0.5251, 0.6173, 0.9946], ["O", 0.2435, 0.0195, 0.5978], ["B", 0.7883, 0.1601, 0.54], ["O", 0.5699, 0.0906, 0.3219], ["B", 0.1131, 0.9281, 0.7901], ["O", 0.419, 0.4468, 0.2608], ["O", 0.5547, 0.6985, 0.4676], ["O", 0.4018, 0.2157, 0.1142], ["O", 0.3621, 0.8366, 0.4451], ["Ga", 0.8981, 0.5641, 0.7074], ["O", 0.2559, 0.0683, 0.3496], ["O", 0.8536, 0.1688, 0.6353], ["Ga", 0.6123, 0.5922, 0.7976], ["O", 0.0706, 0.9318, 0.2357], ["O", 0.0018, 0.5456, 0.8348], ["O", 0.985, 0.7721, 0.1665], ["O", 0.1235, 0.3944, 0.4785], ["Ga", 0.3137, 0.8057, 0.3074], ["O", 0.5888, 0.6218, 0.2424], ["O", 0.0497, 0.58, 0.4388], ["O", 0.7491, 0.8231, 0.1385], ["B", 0.8917, 0.1185, 0.2328], ["O", 0.6148, 0.2619, 0.021], ["O", 0.5333, 0.7992, 0.1965], ["B", 0.7933, 0.8341, 0.8869], ["O", 0.0095, 0.5799, 0.2079], ["O", 0.8145, 0.0609, 0.4815], ["O", 0.5303, 0.6694, 0.8905], ["O", 0.3653, 0.5024, 0.7387], ["Ga", 0.6295, 0.3387, 0.5516], ["O", 0.8084, 0.8179, 0.7772], ["Ga", 0.8033, 0.3409, 0.2467], ["Ga", 0.3907, 0.1866, 0.5779], ["O", 0.0226, 0.9854, 0.0441], ["O", 0.8361, 0.648, 0.1212], ["O", 0.2571, 0.3759, 0.638], ["O", 0.2127, 0.7704, 0.5572]]}, "run_times": ["r²SCAN and HSE06 on the channel in our DFT code, 2 runs (3 to 12 atoms): 8 to 30 s each on 16 vCPUs (AMD EPYC, Intel Xeon).", "melt, quench and vibrations of the glass with PET-MAD, 6 runs (125 atoms): 2,624 to 2,868 s each on 4 vCPUs (AMD EPYC).", "r²SCAN relaxation of the glass in our DFT code, 6 runs (125 atoms): 252 to 735 s each on 16 vCPUs (AMD EPYC).", "levels of the glass in our DFT code, once with HSE06 and twice with dielectric-dependent PBE0, 6 runs (125 atoms): 274 to 539 s each on 16 vCPUs (AMD EPYC, Intel Xeon).", "melt and quench of the film with PET-MAD, 16 runs (152 atoms): 1,190 to 2,886 s each on 4 vCPUs (AMD EPYC, Intel Xeon).", "relaxation of the sheet on the film with PET-MAD and D3, 16 runs (188 atoms): 301 to 707 s each on 4 vCPUs (AMD EPYC, Intel Xeon).", "r²SCAN+rVV10 relaxation of the stack in our DFT code, 16 runs (188 atoms): 65 to 284 s each on 16 vCPUs (AMD EPYC, Intel Xeon)."]}